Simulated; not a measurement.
{"formula": "C12H12CoN2O6V2", "space_group": "P-1", "property": "altermagnetism and spin splitting", "method": {"name": "r²SCAN+rVV10", "program": "dft", "known_error": "Its classing of a given order agreed with a second analysis for all 137 antiferromagnets in our tests, so it is as sure as the calculated order and structure."}, "notes": ["The remaining notes are on the crystal's structure and ground state.", "Without a U, the gap in r²SCAN+rVV10 of a compound with moments on an open d shell can be several times too narrow.", "r²SCAN+rVV10 can choose the wrong magnetic order, or give one to a crystal that really has none."], "caution": "The crystal's structure or ground state is in some doubt; see the notes after the results.", "structure": {"cell": {"a": 8.235, "b": 8.358, "c": 10.983, "alpha": 93.42, "beta": 93.44, "gamma": 106}, "sites": [["N", "2i", 0.183, 0.4611, 0.2335], ["N", "2i", 0.1901, 0.2251, 0.8839], ["H", "2i", 0.0221, 0.2782, 0.6478], ["H", "2i", -0.004, 0.5584, 0.1618], ["H", "2i", 0.0383, 0.1194, 0.2848], ["H", "2i", 0.0377, 0.9476, 0.0961], ["H", "2i", 0.0384, 0.7055, 0.5981], ["H", "2i", 0.129, 0.9573, 0.4788], ["H", "2i", 0.2524, 0.7229, 0.6418], ["H", "2i", 0.3413, 0.9749, 0.5213], ["H", "2i", 0.3636, 0.3717, 0.323], ["H", "2i", 0.3657, 0.5356, 0.521], ["H", "2i", 0.4195, 0.3831, 0.8481], ["H", "2i", 0.4422, 0.2209, 0.655], ["Co", "2i", 0.1884, 0.3455, 0.0611], ["V", "2i", 0.2629, 0.7423, 0.9865], ["V", "2i", 0.4237, 0.0792, 0.1818], ["C", "2i", 0.0661, 0.0867, 0.8459], ["C", "2i", 0.0672, 0.9908, 0.7392], ["C", "2i", 0.0677, 0.6485, 0.35], ["C", "2i", 0.0766, 0.5567, 0.2432], ["C", "2i", 0.1673, 0.7461, 0.5693], ["C", "2i", 0.1736, 0.6456, 0.4533], ["C", "2i", 0.2035, 0.0361, 0.6668], ["C", "2i", 0.2141, 0.9339, 0.5522], ["C", "2i", 0.2832, 0.4543, 0.3329], ["C", "2i", 0.2823, 0.5445, 0.443], ["C", "2i", 0.3205, 0.2714, 0.8141], ["C", "2i", 0.3316, 0.181, 0.7063], ["O", "2i", 0.0563, 0.72, 0.9645], ["O", "2i", 0.2962, 0.5552, -0.0054], ["O", "2i", 0.3031, 0.1898, 0.1204], ["O", "2i", 0.3415, 0.8629, 0.1263], ["O", "2i", 0.3648, 0.8436, 0.8638], ["O", "2i", 0.4281, 0.1022, 0.3288]], "relaxed_in": "r²SCAN+rVV10", "starting_structure": "a measured one from the Crystallography Open Database"}, "values": {"is_altermagnet": false, "largest_spin_moment_within_a_sphere_μB": 2.45}, "ground_state": {"method": "r²SCAN+rVV10", "program": "dft", "energy_above_hull_meV_per_atom": 154, "magnetic_order": "antiferromagnetic"}, "notes_on_the_results": {"notes": ["In the calculated order, spins are opposed in all of the Co–Co pairs at 4.74 Å and in all at 5.36 Å. The real crystal's pattern can be another.", "It isn't an altermagnet, since an inversion takes one spin's atoms to the other's, which makes the two spins' bands the same at every k-point. None of the orders that were searched is one.", "The remaining notes are on the crystal's structure and ground state.", "Its volume ends 5% smaller than in the measured structure from which it began."]}}